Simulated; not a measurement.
{"material": "Nb on GaP(110)", "family": "semiconductors under one contact", "design": {"semiconductor": "GaP", "face": "(110)", "contact": "Nb"}, "name": "Nb on GaP(110)", "semiconductor": "GaP", "semiconductor_face": "(110)", "contact": "Nb", "contact_structure": "bcc", "contact_space_group": "Im-3m", "spin": "none, so any magnetic order is left out", "terminating_element": null, "segregated_element": null, "method": "Periodic cells of alternating semiconductor and contact, each with two interfaces and its own orientation of the contact, which takes the strain. The learned potential PET-MAD chose each cell's endings and arrangement. Our DFT code then relaxed all but the semiconductor's middle in r²SCAN (PAW, 480 eV). A barrier joins r²SCAN's Fermi level to the bulk's HSE06 band edges through the electrostatic potential in that middle, with spin–orbit coupling in the valence edge. It and the interface energy are means of the cell's two interfaces. The interface energy is against the bulk semiconductor and the strained contact, whose strain energy is the learned potential's, at the chemical potentials given, which are in the middle of any range that is left free, and against the pure element for any added atoms. That with no reservoir has each cell at the potentials that favour it least, of those that the two crystals allow. A relaxation has settled once its forces are under 0.12 eV/Å and the next step promises under 0.03 eV, or once they are under 0.35 eV/Å and two steps have gained under 0.03 eV.", "check_against_measurements": {"summary": "The calculated electron barriers were compared with 84 published values, for cleanly laid metals and a few silicides on 16 semiconductors, and their difference between two semiconductors under one contact was 0.42 eV off (root mean square), or 0.38 eV without two partly finished cases. Diamond, SiC, GaN and ZnO were then set aside, as their barriers had been 0.6 to 1.2 eV off in separate checks of changing the contact, and on the other eleven it was 0.30 eV off, against 0.58 eV for predicting none, with barriers that were 0.16 eV too low on average, and nearly 0.4 eV on ZnS, ZnTe and CdTe. The difference between two contacts on one III–V crystal was worse than predicting none, and so was that between two nitrides or other such compounds on Si or Ge. On Ge, counting a later comparison, six of the seven contacts that were calculated under 0.35 eV measure 0.49 to 0.60. The ordered alloys, InAs, GaSb, AlSb, AlP, BP, BAs, BeTe, CdSe, the polar faces of CdS, compound contacts on any of these but Si and Ge, hole barriers, interface energies and the effect of changing the face are unchecked.", "properties": {"electron barrier": {"bar": "missed, with an error in a change of 0.42 eV, against a bar of 0.40 and 1.50 for predicting no change, once two partly finished cases are counted", "least_change_taken_as_resolved": "0.45 eV"}}, "failed": {"a barrier's change between two contacts on one III–V crystal": "an error in a change of 0.22 eV, against a bar of 0.40 and 0.17 for predicting no change", "a barrier's change between two nitrides or other such compounds on Si or Ge": "an error in a change of 0.36 eV, against a bar of 0.40 and 0.26 for predicting no change"}}, "notes": ["every interface is clean and at 0 K; the search lets the outer 3 to 4 Å of each crystal mix, which for a reactive metal can take up most or all of the contact, as that may be only 11 Å thick", "the search is short and can miss the lowest arrangement, and the barriers have no image lowering or band bending", "the k-mesh is shifted to leave out the zone's centre, so states at a band's very edge aren't sampled; a negative barrier means that the Fermi level lies in the band, and its size is rough", "VASP supplied the band edges' small steps from the k-mesh to the true extrema, and the spin–orbit shift"], "caution": "Some of these results are doubtful; see the notes after them.", "electron_barrier_eV": 1.27, "hole_barrier_eV": 0.96, "hse06_band_gap_eV": 2.23, "interface_energy_J_per_m2": -0.25, "interface_energy_with_no_reservoir_J_per_m2": 0.15, "values_are": "means over the cells", "cells_without_a_result": 0, "barrier_standard_error_eV": 0.2, "barrier_standard_error_is": "from these cells' scatter", "chemical_potentials_against_the_elements_eV": {"Ga": -0.53, "P": -0.53, "Nb": 0.0}, "cells": [{"contact_face": "(100)", "contact_strains_percent": [1.1, -4.7], "area_angstrom2": 63.0, "formula": "Ga33Nb48P41", "electron_barrier_eV": 1.47, "hole_barrier_eV": 0.76, "interface_energy_J_per_m2": -0.43, "rough_electron_barriers_at_the_semiconductors_upper_and_lower_faces_from_the_field_in_its_middle_eV": [1.62, 1.32], "k_mesh": [4, 4, 1], "largest_force_eV_per_angstrom": 0.071, "relaxation_settled": true, "thickest_mixed_layer_angstrom": 0.0, "contact_atoms": 48, "contact_atoms_over_3.6_angstrom_from_the_semiconductors": 24, "structure_from_the_learned_potential": {"lattice_angstrom": [[3.854, 5.45, 0.0], [-7.707, 5.45, 0.0], [0.337, 0.803, 36.725]], "species": ["Nb", "Nb", "Nb", "Nb", "Nb", "Nb", "Nb", "Nb", "Nb", "Nb", "Nb", "Nb", "P", "P", "P", "P", "P", "P", "Ga", "P", "P", "Ga", "Ga", "Ga", "Ga", "P", "Ga", "P", "P", "Ga", "P", "Ga", "P", "Ga", "P", "Ga", "P", "Ga", "P", "Ga", "P", "Ga", "P", "Ga", "P", "Ga", "P", "Ga", "P", "Ga", "P", "Ga", "P", "Ga", "P", "Ga", "P", "Ga", "P", "Ga", "P", "Ga", "P", "Ga", "P", "Ga", "P", "Ga", "P", "Ga", "P", "P", "P", "P", "Ga", "Ga", "Ga", "Ga", "Ga", "Ga", "P", "P", "P", "P", "P", "P", "Nb", "Nb", "Nb", "Nb", "Nb", "Nb", "Nb", "Nb", "Nb", "Nb", "Nb", "Nb", "Nb", "Nb", "Nb", "Nb", "Nb", "Nb", "Nb", "Nb", "Nb", "Nb", "Nb", "Nb", "Nb", "Nb", "Nb", "Nb", "Nb", "Nb", "Nb", "Nb", "Nb", "Nb", "Nb", "Nb"], "cartesian_positions_angstrom": [[-1.553, 7.581, -14.482], [-6.075, 6.675, -14.464], [-3.496, 4.848, -14.456], [1.013, 5.767, -14.397], [-4.135, 9.421, -14.403], [-0.916, 3.023, -14.388], [-3.783, 7.129, -12.752], [-1.233, 5.303, -12.692], [-5.742, 4.402, -12.651], [1.327, 3.516, -12.634], [-3.162, 2.563, -12.629], [-0.586, 0.776, -12.469], [-5.979, 6.73, -11.66], [-3.492, 4.839, -11.692], [-0.932, 3.077, -11.642], [-4.121, 9.329, -11.648], [-1.573, 7.574, -11.629], [0.989, 5.752, -11.556], [-3.923, 10.89, -9.691], [-1.7, 6.911, -9.47], [-5.695, 6.601, -9.457], [-3.612, 5.515, -9.4], [0.535, 6.038, -9.183], [-2.0, 2.472, -7.865], [-5.827, 8.21, -7.697], [-0.046, 4.063, -7.848], [-1.925, 8.36, -7.654], [-3.933, 9.58, -7.716], [-3.746, 4.066, -7.61], [-3.812, 5.493, -5.741], [-1.898, 6.853, -5.802], [-7.73, 5.471, -5.763], [-5.781, 6.807, -5.79], [-0.008, 5.386, -5.83], [-1.939, 1.354, -5.769], [-1.927, 8.175, -3.854], [-3.854, 4.088, -3.854], [-5.781, 8.175, -3.854], [-3.854, 9.538, -3.854], [-1.927, 2.725, -3.854], [0.0, 4.088, -3.854], [-3.854, 5.45, -1.927], [-1.927, 6.812, -1.927], [-7.708, 5.45, -1.927], [-5.781, 6.812, -1.927], [0.0, 5.45, -1.927], [-1.927, 1.362, -1.927], [-1.927, 8.175, 0.0], [-3.854, 4.088, 0.0], [-5.781, 8.175, 0.0], [-3.854, 9.538, 0.0], [-1.927, 2.725, 0.0], [0.0, 4.088, 0.0], [-3.854, 5.45, 1.927], [-1.927, 6.812, 1.927], [-7.708, 5.45, 1.927], [-5.781, 6.812, 1.927], [0.0, 5.45, 1.927], [-1.927, 1.362, 1.927], [-1.927, 8.175, 3.854], [-3.854, 4.088, 3.854], [-5.781, 8.175, 3.854], [-3.854, 9.538, 3.854], [-1.927, 2.725, 3.854], [0.0, 4.088, 3.854], [-3.85, 5.418, 5.81], [-1.93, 6.829, 5.777], [-7.718, 5.435, 5.803], [-5.772, 6.816, 5.773], [-0.023, 5.415, 5.803], [-1.944, 1.356, 5.782], [-0.079, 4.074, 7.796], [-3.87, 4.21, 7.855], [-3.884, 9.642, 7.836], [-1.99, 8.215, 7.716], [-2.122, 2.616, 7.798], [-5.876, 8.105, 7.772], [0.792, 5.888, 9.173], [-2.756, 6.271, 9.235], [-6.719, 6.068, 9.177], [-0.948, 6.067, 11.08], [-5.434, 5.153, 11.087], [-0.321, 1.535, 11.096], [1.627, 4.26, 11.112], [-3.53, 7.892, 11.129], [-2.874, 3.342, 11.143], [1.3, 6.53, 12.096], [-3.837, 10.162, 12.093], [-0.632, 3.791, 12.097], [-1.264, 8.344, 12.087], [-3.198, 5.608, 12.06], [-5.763, 7.446, 12.115], [1.621, 4.261, 13.869], [-5.451, 5.166, 13.874], [-3.517, 7.882, 13.872], [-0.302, 1.522, 13.88], [-0.946, 6.067, 13.879], [-2.875, 3.343, 13.881], [-5.763, 7.431, 15.513], [-3.191, 5.616, 15.508], [-0.622, 3.801, 15.514], [-3.834, 10.162, 15.514], [-1.268, 8.338, 15.506], [1.303, 6.521, 15.519], [-0.294, 1.536, 17.245], [-5.429, 5.167, 17.228], [-2.861, 3.349, 17.24], [1.635, 4.261, 17.243], [-3.505, 7.894, 17.229], [-0.933, 6.074, 17.235], [1.328, 6.54, 18.951], [-3.815, 10.183, 18.934], [-1.244, 8.36, 18.924], [-0.601, 3.819, 18.944], [-5.743, 7.456, 18.936], [-3.168, 5.631, 18.918], [-0.911, 6.096, 20.65], [1.656, 4.295, 20.684], [-3.484, 7.923, 20.625], [-2.834, 3.37, 20.668], [-0.274, 1.563, 20.684], [-5.412, 5.2, 20.642]]}, "structure_relaxed_in_r2scan": {"lattice_angstrom": [[3.854, 5.45, 0.0], [-7.707, 5.45, 0.0], [0.336, 0.84, 36.586]], "species": ["Nb", "Nb", "Nb", "Nb", "Nb", "Nb", "Nb", "Nb", "Nb", "Nb", "Nb", "Nb", "P", "P", "P", "P", "P", "P", "Ga", "P", "P", "Ga", "Ga", "Ga", "Ga", "P", "Ga", "P", "P", "Ga", "P", "Ga", "P", "Ga", "P", "Ga", "P", "Ga", "P", "Ga", "P", "Ga", "P", "Ga", "P", "Ga", "P", "Ga", "P", "Ga", "P", "Ga", "P", "Ga", "P", "Ga", "P", "Ga", "P", "Ga", "P", "Ga", "P", "Ga", "P", "Ga", "P", "Ga", "P", "Ga", "P", "P", "P", "P", "Ga", "Ga", "Ga", "Ga", "Ga", "Ga", "P", "P", "P", "P", "P", "P", "Nb", "Nb", "Nb", "Nb", "Nb", "Nb", "Nb", "Nb", "Nb", "Nb", "Nb", "Nb", "Nb", "Nb", "Nb", "Nb", "Nb", "Nb", "Nb", "Nb", "Nb", "Nb", "Nb", "Nb", "Nb", "Nb", "Nb", "Nb", "Nb", "Nb", "Nb", "Nb", "Nb", "Nb", "Nb", "Nb"], "cartesian_positions_angstrom": [[-1.566, 7.514, -14.462], [-6.08, 6.64, -14.451], [-3.513, 4.812, -14.441], [0.996, 5.72, -14.381], [-4.149, 9.367, -14.408], [-0.926, 2.984, -14.385], [-3.808, 7.08, -12.741], [-1.258, 5.257, -12.666], [-5.757, 4.35, -12.691], [1.314, 3.455, -12.601], [-3.188, 2.521, -12.621], [-0.604, 0.72, -12.462], [-6.0, 6.644, -11.652], [-3.536, 4.81, -11.663], [-0.951, 3.019, -11.642], [-4.117, 9.292, -11.65], [-1.582, 7.518, -11.61], [0.965, 5.716, -11.551], [-4.082, 10.996, -9.655], [-1.705, 6.88, -9.478], [-5.74, 6.56, -9.449], [-3.632, 5.497, -9.408], [0.573, 6.05, -9.187], [-2.003, 2.515, -7.845], [-5.823, 8.203, -7.704], [-0.03, 4.083, -7.851], [-1.945, 8.344, -7.668], [-3.935, 9.582, -7.733], [-3.774, 4.073, -7.602], [-3.826, 5.494, -5.735], [-1.905, 6.851, -5.805], [-7.729, 5.454, -5.77], [-5.79, 6.809, -5.792], [-0.007, 5.399, -5.822], [-1.934, 1.352, -5.764], [-1.927, 8.175, -3.854], [-3.854, 4.088, -3.854], [-5.781, 8.175, -3.854], [-3.854, 9.538, -3.854], [-1.927, 2.725, -3.854], [0.0, 4.088, -3.854], [-3.854, 5.45, -1.927], [-1.927, 6.812, -1.927], [-7.708, 5.45, -1.927], [-5.781, 6.812, -1.927], [0.0, 5.45, -1.927], [-1.927, 1.362, -1.927], [-1.927, 8.175, 0.0], [-3.854, 4.088, 0.0], [-5.781, 8.175, 0.0], [-3.854, 9.538, 0.0], [-1.927, 2.725, 0.0], [0.0, 4.088, 0.0], [-3.854, 5.45, 1.927], [-1.927, 6.812, 1.927], [-7.708, 5.45, 1.927], [-5.781, 6.812, 1.927], [0.0, 5.45, 1.927], [-1.927, 1.362, 1.927], [-1.927, 8.175, 3.854], [-3.854, 4.088, 3.854], [-5.781, 8.175, 3.854], [-3.854, 9.538, 3.854], [-1.927, 2.725, 3.854], [0.0, 4.088, 3.854], [-3.854, 5.41, 5.81], [-1.94, 6.822, 5.771], [-7.704, 5.439, 5.804], [-5.764, 6.822, 5.766], [-0.035, 5.417, 5.795], [-1.943, 1.338, 5.772], [-0.085, 4.059, 7.786], [-3.907, 4.159, 7.851], [-3.87, 9.656, 7.846], [-2.025, 8.148, 7.775], [-2.117, 2.642, 7.764], [-5.858, 8.138, 7.768], [0.82, 5.864, 9.149], [-2.85, 6.165, 9.234], [-6.674, 6.087, 9.142], [-0.906, 6.137, 11.013], [-5.389, 5.217, 11.023], [-0.266, 1.58, 11.047], [1.684, 4.333, 11.047], [-3.481, 7.963, 11.085], [-2.828, 3.393, 11.076], [1.343, 6.591, 12.096], [-3.782, 10.218, 12.1], [-0.586, 3.857, 12.04], [-1.223, 8.401, 12.044], [-3.151, 5.669, 12.015], [-5.716, 7.503, 12.078], [1.659, 4.314, 13.82], [-5.421, 5.215, 13.815], [-3.474, 7.938, 13.826], [-0.25, 1.588, 13.827], [-0.897, 6.129, 13.814], [-2.828, 3.396, 13.816], [-5.724, 7.487, 15.466], [-3.155, 5.662, 15.445], [-0.583, 3.856, 15.463], [-3.797, 10.208, 15.48], [-1.228, 8.389, 15.452], [1.347, 6.576, 15.468], [-0.265, 1.584, 17.156], [-5.404, 5.21, 17.138], [-2.837, 3.385, 17.131], [1.66, 4.3, 17.15], [-3.48, 7.927, 17.128], [-0.907, 6.121, 17.142], [1.341, 6.56, 18.872], [-3.804, 10.209, 18.848], [-1.235, 8.379, 18.835], [-0.595, 3.847, 18.864], [-5.729, 7.475, 18.856], [-3.155, 5.649, 18.831], [-0.916, 6.098, 20.519], [1.655, 4.298, 20.554], [-3.485, 7.927, 20.502], [-2.841, 3.376, 20.545], [-0.276, 1.57, 20.541], [-5.416, 5.194, 20.518]]}}, {"contact_face": "(110)", "contact_strains_percent": [1.1, 1.1], "area_angstrom2": 63.0, "formula": "Ga34Nb50P38", "electron_barrier_eV": 1.07, "hole_barrier_eV": 1.17, "interface_energy_J_per_m2": -0.08, "depth_of_the_deepest_atom_whose_bonding_differs_from_the_bulks_angstrom": 3.9, "k_mesh": [4, 4, 1], "largest_force_eV_per_angstrom": 0.108, "relaxation_settled": true, "thickest_mixed_layer_angstrom": 2.8, "contact_atoms": 50, "contact_atoms_over_3.6_angstrom_from_the_semiconductors": 24, "structure_from_the_learned_potential": {"lattice_angstrom": [[3.854, 5.45, 0.0], [-7.707, 5.45, 0.0], [-3.074, 2.119, 36.404]], "species": ["Nb", "Nb", "Nb", "Nb", "Nb", "Nb", "Nb", "Nb", "P", "P", "P", "Nb", "Nb", "Nb", "Nb", "Nb", "Nb", "P", "Nb", "P", "P", "Nb", "Ga", "Ga", "Ga", "P", "Ga", "Ga", "P", "Ga", "P", "Ga", "P", "Ga", "P", "Ga", "P", "Ga", "P", "Ga", "P", "Ga", "P", "Ga", "P", "Ga", "P", "Ga", "P", "Ga", "P", "Ga", "P", "Ga", "P", "Ga", "P", "Ga", "P", "Ga", "P", "Ga", "P", "Ga", "P", "Ga", "P", "Ga", "P", "Ga", "P", "Ga", "P", "P", "Ga", "P", "P", "Ga", "Ga", "Ga", "Nb", "Nb", "Ga", "Ga", "Ga", "P", "P", "P", "P", "P", "Nb", "Nb", "Nb", "Nb", "Nb", "Nb", "Nb", "Nb", "Nb", "Nb", "Nb", "Nb", "Nb", "Nb", "Nb", "Nb", "Nb", "Nb", "Nb", "Nb", "Nb", "Nb", "Nb", "Nb", "Nb", "Nb", "Nb", "Nb", "Nb", "Nb", "Nb", "Nb"], "cartesian_positions_angstrom": [[-4.322, 4.943, -14.554], [-3.274, 10.326, -14.486], [-1.376, 5.01, -14.448], [1.41, 5.135, -14.448], [-2.388, 7.558, -14.391], [-0.351, 2.275, -14.288], [0.562, 7.798, -14.221], [-5.218, 7.659, -14.199], [2.932, 4.44, -12.65], [-1.246, 8.916, -12.598], [-1.731, 3.64, -12.429], [-3.525, 5.402, -11.955], [-6.379, 5.874, -11.978], [0.76, 3.511, -11.932], [-0.73, 6.294, -11.894], [2.225, 6.643, -11.758], [-3.472, 8.112, -11.7], [0.131, 1.921, -10.128], [-1.195, 9.008, -10.058], [0.653, 7.416, -9.961], [-2.323, 6.595, -9.913], [-1.709, 3.933, -9.887], [-3.996, 10.209, -9.872], [-4.984, 6.529, -9.703], [0.93, 5.058, -9.74], [-3.829, 4.286, -7.897], [-5.704, 8.007, -7.782], [-1.974, 8.094, -7.671], [0.093, 4.103, -7.744], [-2.065, 2.691, -7.59], [-3.866, 9.532, -7.613], [-3.884, 5.45, -5.804], [-1.917, 6.773, -5.778], [-7.669, 5.463, -5.745], [-5.777, 6.822, -5.756], [-0.0, 5.421, -5.797], [-1.923, 1.324, -5.755], [-1.927, 8.175, -3.854], [-3.854, 4.088, -3.854], [-5.781, 8.175, -3.854], [-3.854, 9.538, -3.854], [-1.927, 2.725, -3.854], [0.0, 4.088, -3.854], [-3.854, 5.45, -1.927], [-1.927, 6.812, -1.927], [-7.708, 5.45, -1.927], [-5.781, 6.812, -1.927], [0.0, 5.45, -1.927], [-1.927, 1.362, -1.927], [-1.927, 8.175, 0.0], [-3.854, 4.088, 0.0], [-5.781, 8.175, 0.0], [-3.854, 9.538, 0.0], [-1.927, 2.725, 0.0], [0.0, 4.088, 0.0], [-3.854, 5.45, 1.927], [-1.927, 6.812, 1.927], [-7.708, 5.45, 1.927], [-5.781, 6.812, 1.927], [0.0, 5.45, 1.927], [-1.927, 1.362, 1.927], [-1.927, 8.175, 3.854], [-3.854, 4.088, 3.854], [-5.781, 8.175, 3.854], [-3.854, 9.538, 3.854], [-1.927, 2.725, 3.854], [0.0, 4.088, 3.854], [-3.905, 5.447, 5.752], [-1.966, 6.762, 5.712], [-7.574, 5.453, 5.791], [-5.756, 6.946, 5.915], [-0.068, 5.387, 5.838], [-1.906, 1.179, 5.609], [-3.914, 3.908, 7.608], [1.958, 2.923, 7.934], [-0.034, 4.31, 7.951], [-3.757, 9.768, 7.861], [1.876, 7.753, 7.541], [-2.371, 7.727, 7.774], [-3.782, 6.014, 8.915], [-2.157, 3.71, 9.589], [-1.606, 9.357, 9.667], [0.572, 5.334, 10.152], [3.471, 5.313, 10.128], [-5.903, 8.098, 10.409], [-0.072, 7.746, 10.576], [-0.668, 2.224, 10.701], [-2.078, 5.632, 10.92], [-3.447, 8.483, 11.094], [-5.355, 5.78, 11.143], [-3.527, 4.364, 12.516], [-0.568, 4.27, 12.481], [1.414, 7.12, 12.498], [2.296, 4.412, 12.508], [-1.574, 7.232, 12.568], [0.491, 1.616, 12.767], [-4.426, 7.159, 12.892], [-2.57, 9.899, 12.905], [-1.558, 3.049, 14.891], [0.332, 5.776, 14.877], [-2.468, 5.725, 14.967], [-0.54, 8.464, 14.981], [1.32, 3.096, 14.998], [3.196, 5.786, 15.01], [-3.46, 8.488, 15.136], [-5.372, 5.758, 15.155], [1.326, 7.145, 17.289], [2.27, 4.436, 17.309], [-2.499, 9.851, 17.379], [-1.513, 7.116, 17.339], [-0.604, 4.429, 17.302], [0.355, 1.706, 17.312], [-4.415, 7.118, 17.359], [-3.444, 4.384, 17.349], [0.352, 5.752, 19.692], [1.327, 3.043, 19.581], [-3.46, 8.515, 19.664], [-2.505, 5.762, 19.708], [-1.538, 3.061, 19.656], [3.253, 5.761, 19.616], [-5.396, 5.751, 19.685], [-0.552, 8.505, 19.729]]}, "structure_relaxed_in_r2scan": {"lattice_angstrom": [[3.854, 5.45, 0.0], [-7.707, 5.45, 0.0], [-2.924, 1.998, 36.266]], "species": ["Nb", "Nb", "Nb", "Nb", "Nb", "Nb", "Nb", "Nb", "P", "P", "P", "Nb", "Nb", "Nb", "Nb", "Nb", "Nb", "P", "Nb", "P", "P", "Nb", "Ga", "Ga", "Ga", "P", "Ga", "Ga", "P", "Ga", "P", "Ga", "P", "Ga", "P", "Ga", "P", "Ga", "P", "Ga", "P", "Ga", "P", "Ga", "P", "Ga", "P", "Ga", "P", "Ga", "P", "Ga", "P", "Ga", "P", "Ga", "P", "Ga", "P", "Ga", "P", "Ga", "P", "Ga", "P", "Ga", "P", "Ga", "P", "Ga", "P", "Ga", "P", "P", "Ga", "P", "P", "Ga", "Ga", "Ga", "Nb", "Nb", "Ga", "Ga", "Ga", "P", "P", "P", "P", "P", "Nb", "Nb", "Nb", "Nb", "Nb", "Nb", "Nb", "Nb", "Nb", "Nb", "Nb", "Nb", "Nb", "Nb", "Nb", "Nb", "Nb", "Nb", "Nb", "Nb", "Nb", "Nb", "Nb", "Nb", "Nb", "Nb", "Nb", "Nb", "Nb", "Nb", "Nb", "Nb"], "cartesian_positions_angstrom": [[-4.496, 5.05, -14.503], [-3.455, 10.504, -14.478], [-1.526, 5.111, -14.453], [1.282, 5.225, -14.445], [-2.536, 7.676, -14.402], [-0.518, 2.387, -14.337], [0.394, 7.88, -14.294], [-5.345, 7.759, -14.264], [2.796, 4.442, -12.658], [-1.356, 8.958, -12.562], [-1.89, 3.696, -12.461], [-3.635, 5.448, -11.907], [-6.516, 5.96, -11.972], [0.575, 3.638, -12.015], [-0.851, 6.315, -11.883], [2.115, 6.69, -11.85], [-3.58, 8.168, -11.694], [0.017, 1.995, -10.203], [-1.294, 9.069, -10.039], [0.551, 7.433, -9.989], [-2.429, 6.638, -9.865], [-1.824, 3.944, -9.907], [-4.171, 10.31, -9.86], [-5.083, 6.542, -9.685], [0.87, 5.091, -9.762], [-3.813, 4.2, -7.851], [-5.645, 8.0, -7.768], [-1.882, 8.032, -7.652], [0.117, 4.058, -7.738], [-1.958, 2.666, -7.614], [-3.771, 9.501, -7.654], [-3.862, 5.425, -5.823], [-1.888, 6.741, -5.749], [-7.626, 5.439, -5.775], [-5.744, 6.817, -5.742], [0.046, 5.403, -5.815], [-1.877, 1.312, -5.758], [-1.927, 8.175, -3.854], [-3.854, 4.088, -3.854], [-5.781, 8.175, -3.854], [-3.854, 9.538, -3.854], [-1.927, 2.725, -3.854], [0.0, 4.088, -3.854], [-3.854, 5.45, -1.927], [-1.927, 6.812, -1.927], [-7.708, 5.45, -1.927], [-5.781, 6.812, -1.927], [0.0, 5.45, -1.927], [-1.927, 1.362, -1.927], [-1.927, 8.175, 0.0], [-3.854, 4.088, 0.0], [-5.781, 8.175, 0.0], [-3.854, 9.538, 0.0], [-1.927, 2.725, 0.0], [0.0, 4.088, 0.0], [-3.854, 5.45, 1.927], [-1.927, 6.812, 1.927], [-7.708, 5.45, 1.927], [-5.781, 6.812, 1.927], [0.0, 5.45, 1.927], [-1.927, 1.362, 1.927], [-1.927, 8.175, 3.854], [-3.854, 4.088, 3.854], [-5.781, 8.175, 3.854], [-3.854, 9.538, 3.854], [-1.927, 2.725, 3.854], [0.0, 4.088, 3.854], [-3.872, 5.45, 5.761], [-1.947, 6.785, 5.719], [-7.588, 5.446, 5.808], [-5.744, 6.909, 5.87], [-0.042, 5.418, 5.845], [-1.887, 1.222, 5.639], [-3.84, 3.949, 7.628], [1.989, 2.827, 7.911], [-0.023, 4.229, 7.896], [-3.787, 9.758, 7.875], [1.991, 7.852, 7.563], [-2.395, 7.717, 7.797], [-3.82, 6.011, 8.888], [-2.196, 3.686, 9.708], [-1.517, 9.271, 9.679], [0.506, 5.152, 10.157], [3.429, 5.287, 10.132], [-5.909, 8.057, 10.391], [-0.098, 7.578, 10.568], [-0.68, 2.206, 10.747], [-2.246, 5.665, 10.974], [-3.488, 8.484, 11.01], [-5.401, 5.749, 11.061], [-3.559, 4.272, 12.561], [-0.647, 4.281, 12.525], [1.378, 7.064, 12.474], [2.245, 4.397, 12.45], [-1.59, 7.209, 12.62], [0.5, 1.607, 12.776], [-4.414, 7.103, 12.79], [-2.573, 9.866, 12.842], [-1.563, 3.014, 14.925], [0.324, 5.754, 14.908], [-2.486, 5.702, 15.007], [-0.572, 8.438, 14.982], [1.301, 3.047, 14.984], [3.188, 5.766, 14.992], [-3.501, 8.465, 15.06], [-5.405, 5.729, 15.116], [1.307, 7.142, 17.221], [2.242, 4.42, 17.238], [-2.517, 9.837, 17.291], [-1.524, 7.104, 17.272], [-0.612, 4.411, 17.275], [0.325, 1.697, 17.274], [-4.424, 7.106, 17.274], [-3.439, 4.377, 17.277], [0.365, 5.75, 19.564], [1.301, 3.02, 19.478], [-3.487, 8.502, 19.502], [-2.494, 5.755, 19.569], [-1.556, 3.049, 19.526], [3.223, 5.747, 19.494], [-5.41, 5.75, 19.554], [-0.58, 8.515, 19.576]]}}], "notes_on_the_results": {"notes": ["in cells 1 and 2 the two interfaces together are rich in the semiconductor's anions, as the search could choose among a face's endings and add atoms; a real contact with fewer to draw on could have another barrier", "in 1 of its 2 cells the two crystals have mixed, so the interface isn't abrupt: the barrier there is that of the mixed layer found, and not of the contact's own crystal and face, and the interface energy includes the heat of that reaction, as far as this thin cell and short search let it go", "the search could add or remove atoms at the chemical potentials given, as if from a reservoir, and the interface energy includes what that gained; had the two crystals been their only source, with pure elements left over, the same cells would give 0.15 J/m², or less if those elements reacted in turn"]}, "run_times": ["structure search with the learned potential PET-MAD, 4 runs (84 to 181 atoms): 450 to 687 s each on 16 vCPUs (AMD EPYC, Intel Xeon).", "r²SCAN relaxation in our DFT code, 2 runs (122 atoms): 183 to 212 s each on 16 vCPUs (AMD EPYC).", "r²SCAN single point in our DFT code (122 atoms): 471 s on 16 vCPUs (AMD EPYC).", "r²SCAN single point in our DFT code (122 atoms): 186 s on 16 vCPUs (AMD EPYC)."]}